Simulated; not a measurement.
{"formula": "Zn2TeSe", "space_group": "P-4m2", "property": "barrier to an ion's migration", "of": {"ion": "Zn", "charge": 2, "mechanism": "interstitial", "path": "the easiest"}, "method": {"name": "HSE06 in a supercell, on paths from nudged elastic bands in the learned potential PET-MAD", "program": "The DFT code, with UPET 0.3.1 and ASE 3.30 for the paths", "known_error": "In our tests on 21 barriers of charged defects in insulators, nearly all of them vacancies, HSE06 missed the measured one by 0.16 eV on average and was too low in 17, where r²SCAN missed by 0.13 eV."}, "notes": ["The barrier is the least energy, above the lowest form of one isolated interstitial, at which the hops that were found join into an endless path. The energy to make the interstitial, its binding to other defects, and zero-point motion are left out.", "The potential's own values and the hops' lengths come from structures that the learned potential PET-MAD relaxed and DFT didn't. The potential was trained on r²SCAN, and has no notion of charge.", "HSE06 samples the supercell's whole zone with one special k-point.", "Fixed settings of the search for hops, unless a run says otherwise: BFGS relaxes the defect's forms to 0.015 eV/Å or for 150 steps, whichever comes first. A band starts with 5 to 9 images between its ends, and has springs of 1 eV/Å² and the improved tangent. FIRE moves it to 0.3 eV/Å or for 25 steps, and then, with its top image climbing and looser limits for the others, to 0.04 eV/Å or for 80 steps. A band that passes a resting place is split there. A top image that hasn't settled is then moved on its own, by BFGS. A hop is given up if its ends relax to other places, if over 0.12 eV/Å is left on its top image, or if an atom jumps over 2.2 Å between images. In a larger cell BFGS relaxes each form and saddle to 0.01 eV/Å or for 110 steps, with a saddle kept from moving along its band. Any band still running 120 minutes into the search is stopped, and so is any relaxation at 180 minutes.", "Fixed settings of DFT's correction of a hop: it takes up to 10 quasi-Newton steps, which start from the potential's force constants and move no atom over 0.2 Å. They end once the next is predicted to change the energy by under 0.02 eV, or 0.06 after the last that is allowed, and that change is added. A saddle whose first forces reach 0.15 eV/Å (rms) is also tested by a step off it, if any step is left. HSE06 takes its own such steps after the semilocal functional's, from that one's geometry and force constants wherever it has settled the cell.", "The values leave out spin–orbit coupling.", "The remaining notes are on the crystal's structure and ground state.", "The gap in r²SCAN+rVV10 is typically 20 to 30% too narrow, by our tests.", "With spin–orbit coupling a gap in r²SCAN+rVV10 is usually too narrow, so it needn't be nearer the real one than the gap without."], "caution": "Some of these results are doubtful; see the notes after them.", "structure": {"cell": {"a": 4.152, "c": 5.847}, "sites": [["Zn", "2g", 0, 0.5, 0.2686], ["Te", "1a", 0, 0, 0], ["Se", "1c", 0.5, 0.5, 0.5]], "relaxed_in": "r²SCAN+rVV10", "starting_structure": "an ordered model of a disordered alloy, made by putting other elements into a structure from the Materials Project or the Crystallography Open Database and relaxing it with the learned potential PET-OMat"}, "values": {"barrier_eV": 0.25, "path_crosses_the_crystal": "in the ab plane", "hops_calculated_in_DFT": [{"between": "form A and form B", "length_Å": 2.57, "direction": "along ⟨201⟩", "saddle_above_the_lowest_form_eV": 0.25}, {"between": "form B and form B", "atoms_move_by_Å": [2.62, 2.6], "saddle_above_the_lowest_form_eV": 0.31}], "energy_above_the_lowest_form_eV": {"form A": 0.0, "form B": 0.15}, "neighbours_of_the_moving_ion": {"at_the_limiting_saddle": "1 Se at 2.39 Å and 2 Te at 2.57 Å", "nearest_other_atom_there": "Zn at 2.69 Å", "nearest_Se_there_had_they_not_moved": "2.34 Å"}, "by_the_learned_potential_alone": {"barrier_without_size_correction_eV": 0.34, "energies_along_the_limiting_hop_without_size_correction_eV": [0.0, 0.13, 0.29, 0.34, 0.28, 0.16, 0.05], "limiting_hop_bows_by_Å": 0.0}}, "ground_state": {"method": "r²SCAN+rVV10", "program": "dft", "energy_above_hull_meV_per_atom": 25, "magnetic_order": "none"}, "notes_on_the_results": {"notes": ["The supercell has 64 atoms and repeats every 11.7 Å, with the crystal's lattice held. The interstitial is made by adding Zn²⁺, against a uniform background charge, so no polaron goes with it. The lattice is r²SCAN+rVV10's, and HSE06's own could give another barrier. Nothing is added to HSE06 for the dispersion forces that the ground state's method has. The potential has no notion of charge, so its own energies may be those of another charge.", "As the potential relaxes it in this supercell, without DFT, the interstitial can rest in several forms. Form A is at (0.50, 0.00, 0.26), with 2 Se at 2.51 Å and 2 Te at 2.64 Å. Form B, which is 0.05 eV higher, is at (0.50, 0.50, 0.00), with 2 Se at 2.91 to 2.94 Å, 4 Te at 2.97 Å and 4 Zn at 2.72 Å. Form C, which is 0.26 eV higher, is at (0.00, 0.00, 0.50), with 4 Se at 2.96 to 3.01 Å, 2 Te at 3.00 Å and 4 Zn at 2.58 Å.", "The barrier isn't corrected for the strain between the defect and its periodic copies, which is often worth 0.1 eV. The potential's correction, from a cell of 320 atoms (21.9 Å), wasn't applied, since its energies, on structures that it relaxed and DFT didn't, shift there against each other by up to 0.24 eV, which is more than strain would explain, so the cell's size may matter more than usual.", "For comparison, r²SCAN+rVV10 by the DFT code puts the limiting saddle 0.21 eV above the same form of the interstitial, in the same supercell, where HSE06 has 0.25.", "On the interstitial and the saddle as r²SCAN+rVV10 had relaxed them, HSE06 found forces of 0.01 and 0.02 eV/Å (rms), so small that the gain from relaxing was only estimated.", "HSE06's barrier was sought only for the easiest path. In the semilocal functional, the easiest path takes 0.21 eV, and joining hops into one network in all three directions takes 0.66 eV, by a calculation that rests partly on structures which only the potential relaxed.", "In the supercell the potential has 0.34 eV for the saddle that limits its own easiest path, and on the same structures, with no atom moved, a second potential, PET-OMat, has 0.22 eV.", "The search follows a limited number of forms and hops, and can miss a lower path. Of 5 candidate hops, 4 were followed to a saddle.", "The remaining notes are on the crystal's structure and ground state.", "Another structure of this formula, one from Alexandria in space group I-42d, lies 11 meV per atom below the crystal."]}, "run_times": {"this_property": ["HSE06 single point, 5 runs: from 9 s (4 atoms, 64 k-points) to 95 s (65 atoms, 1 k-point, charged cell) on 16 vCPUs (AMD EPYC), summing to 6.0 min.", "The learned potential PET-MAD, relaxations and nudged elastic bands for an interstitial's hops (65 atoms, at least 4 paths, minima and saddles relaxed again with 321 atoms): 2.1 min on 16 vCPUs (AMD EPYC).", "The learned potential PET-MAD, finite-difference Hessian to precondition DFT's steps, 4 runs (65 atoms): 49 to 71 s each on 4 vCPUs (AMD EPYC), summing to 4.0 min.", "r²SCAN+rVV10 single point, 8 runs (65 atoms, 1 k-point, charged cell): 33 to 42 s each on 4 vCPUs (AMD EPYC), summing to 5.0 min.", "Together these used 2.8 vCPU-hours."]}}